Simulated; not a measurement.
{"formula": "BiIn2GaS6", "space_group": "P2_1/m", "property": "one free layer's structure and bands, and the energy to peel it off the crystal", "method": {"name": "r²SCAN+rVV10, with HSE06 for the gap that is marked so", "program": "dft", "known_error": "In our tests its exfoliation energies lay within the wide scatter of measurements for three crystals and 35% under the one measurement for a fourth, the gaps of 11 monolayers were on average a fifth narrower than tunnelling spectra give on a substrate (which itself narrows them), and the ionisation energies of three dichalcogenides were within 0.15 eV of the usual values on a substrate, so that with the narrow gaps their affinities came out 0.4 to 0.6 eV too large, while wide-gap BN's ionisation energy was 1.5 eV too small. Those tests were all without HSE06."}, "notes": ["X lies along the layer's a, and Y along its b.", "The layer's other figures leave out spin–orbit coupling.", "The layer was relaxed with about 14 Å of vacuum between its images, keeping its symmetry, and wasn't tested for distortions or unstable vibrations. Its cell is converged to about 0.3% by its stress, with any steps made between relaxations in fixed cells.", "The space group and the ground state are the bulk crystal's, as are the sizes of the errors in the later notes, though their warnings about the method hold for the layer too.", "The remaining notes are on the crystal's structure and ground state.", "Without spin–orbit coupling, the gap in r²SCAN+rVV10 of a compound of Pb, Bi or Po can be far wider than the real one, as it is in PbTe and Bi₂Te₃.", "With spin–orbit coupling a gap in r²SCAN+rVV10 is usually too narrow, so it needn't be nearer the real one than the gap without."], "caution": "Some of these results are doubtful; see the notes after them.", "values": {"exfoliation_energy_meV_per_Å2": null, "exfoliation_energy_without_relaxing_the_layer_meV_per_Å2": 94.5, "layer_band_gap_eV": null, "layer_spacing_in_the_crystal_Å": 9.98, "shortest_contact_between_layers_Å": 3.11}, "structure": {"free_layer": {"layer_group_in_its_standard_setting": "p2_1/m11", "cell": {"a": 3.762, "b": 12.418, "gamma": 90.0}, "columns": ["element", "x", "y", "height_Å"], "atoms": [["Bi", 0.75, 0.124, -5.658], ["Bi", 0.25, 0.876, 5.658], ["In", 0.25, 0.1272, -2.33], ["In", 0.25, 0.6068, -0.618], ["In", 0.75, 0.3932, 0.618], ["In", 0.75, 0.8728, 2.33], ["Ga", 0.75, 0.8316, -1.7], ["Ga", 0.25, 0.1684, 1.7], ["S", 0.25, 0.9985, -4.862], ["S", 0.75, 0.2394, -3.614], ["S", 0.25, 0.7605, -2.683], ["S", 0.75, 0.4986, -1.626], ["S", 0.75, 0.0124, -1.448], ["S", 0.25, 0.2553, -0.343], ["S", 0.75, 0.7447, 0.343], ["S", 0.25, 0.9876, 1.448], ["S", 0.25, 0.5014, 1.626], ["S", 0.75, 0.2395, 2.683], ["S", 0.25, 0.7606, 3.614], ["S", 0.75, 0.0015, 4.862]], "relaxed_in": "r²SCAN+rVV10"}, "bulk_crystal": {"cell": {"a": 11.186, "b": 3.8, "c": 12.283, "beta": 116.81}, "sites": [["Bi", "2e", 0.0936, 0.25, 0.388], ["In", "2e", 0.2401, 0.25, 0.7764], ["In", "2e", 0.4498, 0.25, 0.3563], ["Ga", "2e", 0.6666, 0.25, 0.9058], ["S", "2e", 0.0109, 0.25, 0.7803], ["S", "2e", 0.2381, 0.25, 0.1309], ["S", "2e", 0.4584, 0.25, 0.7336], ["S", "2e", 0.6418, 0.25, 0.0769], ["S", "2e", 0.656, 0.25, 0.5688], ["S", "2e", 0.8593, 0.25, 0.396]], "relaxed_in": "r²SCAN+rVV10", "starting_structure": "a calculated one from the Materials Project"}}, "ground_state": {"method": "r²SCAN+rVV10", "program": "dft", "energy_above_hull_meV_per_atom": 0, "magnetic_order": "none"}, "notes_on_the_results": {"notes": ["As the free layer relaxes it breaks or forms bonds (In–S goes from 2.59 to 2.99 Å), so it's no longer the crystal's layer. So the relaxed layer's figures are unreliable, and none is given as a value. Its structure is given as its runs left it.", "The layer's gap comes out indirect, with its valence top at Y and its conduction bottom at Γ, but by under 0.1 eV, too little for the method to settle.", "In HSE06, by the DFT code, at the same positions and without spin–orbit coupling, the layer's gap is 1.30 eV, direct or nearly so. The crystal's gap in HSE06 is 2.72 eV.", "In the DFT code's r²SCAN+rVV10, the layer's gap is 0.76 eV with spin–orbit coupling and 0.84 eV without. The gaps alone don't show whether it has inverted the bands.", "The shortest contact between the crystal's layers is Bi–S, which may be partly a chemical bond, unlike those in the van der Waals crystals of our tests.", "The longer bonds between the layers would make the crystal count as three-dimensional if all were about 0.1 Å shorter, so calling it layered says little about how firmly the layers hold."]}, "run_times": {"this_property": ["r²SCAN+rVV10 single point, 8 runs (20 atoms): from 10 s (36 k-points) to 30 s (12 k-points, cell with vacuum) on 4 vCPUs, summing to 2.5 min.", "r²SCAN+rVV10 single point, 5 runs (20 atoms): from 6 s (36 k-points) to 16 s (24 k-points, cell with vacuum) on 16 vCPUs, summing to 48 s.", "r²SCAN+rVV10 relaxation in a fixed cell, 4 runs (20 atoms, 12 k-points, cell with vacuum): from 19 s (7 steps) to 31 s (10 steps) on 16 vCPUs (AMD EPYC), summing to 91 s.", "r²SCAN+rVV10 single point with band energies, 4 runs (20 atoms, cell with vacuum): from 20 s (24 k-points, bands at 36 k-points) to 33 s (24 k-points, bands at 56 k-points) on 16 vCPUs (AMD EPYC), summing to 1.7 min.", "HSE06 single point with band energies, 2 runs (20 atoms): 24 s (20 k-points, bands at 5 k-points) and 51 s (6 k-points, bands at 4 k-points, cell with vacuum) on 32 vCPUs (AMD EPYC).", "r²SCAN+rVV10+SOC single point with band energies, 2 runs (20 atoms, 12 k-points, cell with vacuum): 57 s (bands at 14 k-points) and 57 s (with a search for the band edges over many further k-points) on 16 vCPUs (AMD EPYC).", "Together these used 2.4 vCPU-hours."]}}